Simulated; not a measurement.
{"material": "amorphous Ge₂₀Se₅₉Te₂₁", "nominal_atomic_percent": {"Ge": 20.0, "Se": 59.0, "Te": 21.0}, "how_its_cells_were_made": "A learned potential (a NEP) cooled 6 melts of about 100 atoms (starting temperature 1200 K) at 0.7 K/ps, under 0.3 GPa, and another, PET-MAD, annealed them. VASP, in r²SCAN+rVV10 without spin, then relaxed each glass's atoms and volume at 0 K. The melts were cooled under a load, which was chosen to bring six trial glasses near their measured densities. So fast a quench leaves more disorder than a real glass has, and the composition may really crystallise or unmix.", "cell": "Number 5 of 6. One cell's values scatter about the glass's.", "atoms_in_the_cell": {"Ge": 20, "Se": 59, "Te": 21}, "structure": {"method": "A learned potential's quench, last relaxed in r²SCAN+rVV10 by our DFT code.", "cubic_cell_side_angstrom": 14.527, "positions_angstrom": {"Ge": [[9.98, 8.19, 0.45], [4.88, 10.39, 11.76], [9.93, 2.17, 11.96], [8.8, 1.2, 6.05], [14.17, 12.64, 11.79], [5.67, 1.81, 2.01], [4.42, 11.0, 0.21], [7.84, 1.79, 14.29], [0.54, 5.16, 0.8], [0.64, 10.64, 0.25], [10.64, 13.54, 3.48], [11.97, 2.13, 4.69], [11.34, 10.83, 1.12], [0.53, 1.94, 6.59], [11.01, 6.91, 7.95], [9.68, 4.66, 5.61], [3.64, 6.25, 2.54], [6.01, 8.97, 2.9], [10.76, 13.27, 11.37], [1.76, 11.0, 6.46]], "Se": [[0.58, 11.0, 4.4], [13.03, 7.18, 11.73], [10.97, 4.24, 11.46], [1.42, 5.53, 3.01], [2.02, 13.21, 7.29], [14.22, 2.41, 8.77], [8.63, 0.17, 3.9], [4.03, 9.01, 13.52], [2.83, 2.26, 6.34], [0.46, 10.51, 12.43], [13.51, 11.74, 1.57], [11.13, 9.75, 13.55], [11.67, 7.59, 5.76], [10.53, 9.1, 2.55], [2.43, 11.99, 1.1], [0.5, 8.65, 4.19], [7.69, 8.25, 14.33], [1.95, 0.76, 3.07], [13.96, 3.05, 1.05], [0.21, 9.95, 7.92], [9.22, 8.17, 8.82], [7.7, 3.31, 5.97], [5.85, 1.64, 8.27], [6.99, 9.55, 11.02], [12.57, 0.4, 3.15], [3.68, 8.59, 3.06], [5.47, 1.18, 4.31], [2.19, 5.19, 13.62], [3.86, 9.86, 6.41], [9.93, 12.73, 1.35], [11.34, 11.59, 9.79], [4.27, 5.54, 0.39], [7.15, 9.17, 4.99], [3.33, 10.95, 10.07], [1.59, 7.29, 10.7], [10.63, 3.71, 3.64], [6.48, 0.04, 0.66], [12.31, 13.18, 13.16], [11.08, 1.2, 6.7], [9.28, 6.83, 4.9], [10.95, 0.86, 10.29], [10.73, 4.55, 7.76], [7.52, 2.16, 11.95], [6.18, 11.07, 1.82], [5.19, 12.41, 12.98], [7.04, 7.11, 1.76], [7.62, 14.5, 7.73], [10.19, 1.49, 14.24], [8.64, 12.85, 12.33], [13.47, 12.58, 9.51], [1.7, 2.8, 10.01], [5.23, 5.13, 3.92], [13.91, 3.38, 5.1], [1.09, 8.44, 0.93], [11.21, 11.71, 4.91], [10.56, 5.89, 0.28], [7.2, 3.49, 1.31], [1.17, 14.38, 11.26], [12.83, 7.68, 9.28]], "Te": [[4.43, 0.28, 9.81], [13.44, 7.18, 0.27], [7.16, 4.9, 9.8], [9.26, 5.78, 12.52], [7.17, 6.88, 7.9], [14.4, 1.89, 13.35], [14.36, 7.78, 6.63], [0.12, 5.17, 11.22], [4.41, 6.12, 6.12], [9.41, 11.86, 6.7], [4.26, 2.11, 12.04], [2.39, 0.64, 13.56], [3.96, 13.8, 3.55], [7.62, 11.86, 10.19], [5.59, 6.06, 11.76], [4.97, 11.42, 8.1], [0.07, 14.02, 5.75], [3.12, 2.45, 1.44], [6.99, 11.71, 5.4], [3.86, 6.95, 9.72], [3.2, 4.16, 8.04]]}}, "density": {"method": "The volume that VASP's r²SCAN+rVV10 gave after the learned potential's quench.", "known_error": "It was about 4% under the measured density in 32 chalcogenide glasses and films.", "g_per_cm3": 4.76}, "thermal_conductivity": {"method": "Calculated by the harmonic theory of Allen and Feldman, in r²SCAN+rVV10 without spin, by our plane-wave PAW DFT code. That relaxed the cell's atoms again at its volume, to 0.003 eV/Å, and found its force constants by perturbation theory, at 300 eV and Γ. They were interpolated to 4×4×4 wavevectors, with the long-ranged forces of the Born charges. A mode's diffusivity sums its couplings to the others by the heat flux, and we gave that sum's delta function a Gaussian's standard deviation of 0.35 meV, which is four spacings of the lower half of the modes. The modes have Bose–Einstein statistics, and the structure is frozen at every temperature. Anharmonicity, the long free paths of sound waves, any electrons' heat and a film's interfaces are left out.", "known_error": "It usually reads low, and it failed its check on changes. For about 35 chalcogenide glasses and films at room temperature, it gave a median of about 0.75 of the measured value, and 0.6 to 1.15 for eight in ten. Most bulk selenides read about 0.7, as did Ge₂Sb₂Te₅, the best-measured film, while one laboratory's films and two Te-rich glasses mostly read high. It followed the changes among bulk Ge–Ga–Se glasses, but among like tellurides it did worse than assuming none. Other temperatures are unchecked, and many such glasses soften or crystallise below 600 K.", "at_300_k_w_per_m_k": 0.145, "along_x_y_and_z_at_300_k_w_per_m_k": [0.153, 0.151, 0.132], "by_temperature_w_per_m_k": {"100 K": 0.133, "150 K": 0.14, "200 K": 0.143, "250 K": 0.144, "300 K": 0.145, "400 K": 0.146, "500 K": 0.146, "600 K": 0.147}}, "dielectric_response": {"method": "Perturbation theory in r²SCAN+rVV10 by our DFT code, on one shifted k-point, with the ions' part from the harmonic modes at Γ. One soft mode can dominate that part in a cell.", "known_error": "These weren't checked against measurements, and defect levels in a quenched cell's gap can inflate them. In 99 chalcogenide cells the electronic constant was a median 6% above that of a method in VASP, and the static one 9%. In this cell, the program warned that the k-points may be too few for this response.", "electronic_dielectric_constant": 9.34, "static_dielectric_constant": 16.6, "mean_born_charges_e": {"Ge": 2.58, "Se": -1.09, "Te": 0.62}}, "run_times": ["r²SCAN+rVV10 relaxation, perturbation theory with a field and Allen–Feldman sums in our DFT code (100 atoms): 1,237 s on 16 vCPUs (AMD EPYC)."]}